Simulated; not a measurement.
{"formula": "Nb2As", "space_group": "Pmma", "property": "electric field gradients and quadrupole couplings", "method": {"name": "r²SCAN", "program": "dft", "known_error": "In our tests on 74 crystals, 83 quadrupole couplings of various elements lay typically 10% from the measured ones, and within 25% four times in five, though small ones can be far off."}, "notes": ["The gradients are for atoms at rest. Vzz is the tensor's principal value of largest size. A coupling is the size of eQVzz/h, for the isotope's tabulated quadrupole moment Q (Stone, IAEA, INDC(NDS)-0833, 2021). A site's number counts its element's sites in the structure's order."], "caution": "Some of these results are doubtful; see the notes after them.", "structure": {"cell": {"a": 18.525, "b": 3.519, "c": 14.21}, "sites": [["Nb", "2a", 0, 0, 0], ["Nb", "2d", 0, 0.5, 0.5], ["Nb", "2e", 0.25, 0, 0.1106], ["Nb", "2e", 0.25, 0, 0.6178], ["Nb", "2e", 0.25, 0, 0.8786], ["Nb", "2f", 0.25, 0.5, 0.4417], ["Nb", "4i", 0.0626, 0, 0.6587], ["Nb", "4i", 0.1212, 0, 0.4302], ["Nb", "4j", 0.0013, 0.5, 0.8426], ["Nb", "4j", 0.1502, 0.5, 0.9957], ["Nb", "4j", 0.164, 0.5, 0.2363], ["Nb", "4j", 0.1667, 0.5, 0.7579], ["As", "2e", 0.25, 0, 0.3111], ["As", "4i", 0.1048, 0, 0.1261], ["As", "4i", 0.1045, 0, 0.8643], ["As", "4j", 0.0455, 0.5, 0.3274], ["As", "4j", 0.1436, 0.5, 0.5687]], "relaxed_in": "r²SCAN", "starting_structure": "a calculated one from the Materials Project"}, "values": {"sites": {"Nb1": {"Vzz_1e21_V_per_m2": 8.28, "asymmetry": 0.45, "isotope": "93Nb", "quadrupole_coupling_size_MHz": 64.0, "highest_NQR_line_MHz": 10.5}, "Nb2": {"Vzz_1e21_V_per_m2": 6.16, "asymmetry": 0.0, "isotope": "93Nb", "quadrupole_coupling_size_MHz": 47.7, "highest_NQR_line_MHz": 7.94}, "Nb3": {"Vzz_1e21_V_per_m2": -5.82, "asymmetry": 0.11, "isotope": "93Nb", "quadrupole_coupling_size_MHz": 45.0, "highest_NQR_line_MHz": 7.5}, "Nb4": {"Vzz_1e21_V_per_m2": -7.25, "asymmetry": 0.64, "isotope": "93Nb", "quadrupole_coupling_size_MHz": 56.1, "highest_NQR_line_MHz": 9.03}, "Nb5": {"Vzz_1e21_V_per_m2": 4.57, "asymmetry": 0.59, "isotope": "93Nb", "quadrupole_coupling_size_MHz": 35.3, "highest_NQR_line_MHz": 5.72}, "Nb6": {"Vzz_1e21_V_per_m2": 3.41, "asymmetry": 0.58, "isotope": "93Nb", "quadrupole_coupling_size_MHz": 26.4, "highest_NQR_line_MHz": 4.28}, "Nb7": {"Vzz_1e21_V_per_m2": -3.05, "asymmetry": 0.13, "isotope": "93Nb", "quadrupole_coupling_size_MHz": 23.6, "highest_NQR_line_MHz": 3.93}, "Nb8": {"Vzz_1e21_V_per_m2": -4.0, "asymmetry": 0.16, "isotope": "93Nb", "quadrupole_coupling_size_MHz": 31.0, "highest_NQR_line_MHz": 5.15}, "Nb9": {"Vzz_1e21_V_per_m2": -6.13, "asymmetry": 0.25, "isotope": "93Nb", "quadrupole_coupling_size_MHz": 47.4, "highest_NQR_line_MHz": 7.86}, "Nb10": {"Vzz_1e21_V_per_m2": -2.36, "asymmetry": 0.41, "isotope": "93Nb", "quadrupole_coupling_size_MHz": 18.3, "highest_NQR_line_MHz": 3.01}, "Nb11": {"Vzz_1e21_V_per_m2": -5.69, "asymmetry": 0.25, "isotope": "93Nb", "quadrupole_coupling_size_MHz": 44.0, "highest_NQR_line_MHz": 7.3}, "Nb12": {"Vzz_1e21_V_per_m2": -5.87, "asymmetry": 0.46, "isotope": "93Nb", "quadrupole_coupling_size_MHz": 45.4, "highest_NQR_line_MHz": 7.44}, "As1": {"Vzz_1e21_V_per_m2": -6.32, "asymmetry": 0.0, "Vzz_axis": "along b", "isotope": "75As", "quadrupole_coupling_size_MHz": 47.5, "highest_NQR_line_MHz": 23.8}, "As2": {"Vzz_1e21_V_per_m2": 2.15, "asymmetry": 0.95, "Vzz_axis": "at 87° to its shortest bond (to Nb)", "isotope": "75As", "quadrupole_coupling_size_MHz": 16.2, "highest_NQR_line_MHz": 9.22}, "As3": {"Vzz_1e21_V_per_m2": 5.21, "asymmetry": 0.46, "Vzz_axis": "at 65° to its shortest bond (to Nb)", "isotope": "75As", "quadrupole_coupling_size_MHz": 39.2, "highest_NQR_line_MHz": 20.3}, "As4": {"Vzz_1e21_V_per_m2": -3.89, "asymmetry": 0.73, "Vzz_axis": "towards a neighbouring Nb", "isotope": "75As", "quadrupole_coupling_size_MHz": 29.2, "highest_NQR_line_MHz": 15.9}, "As5": {"Vzz_1e21_V_per_m2": 4.0, "asymmetry": 0.28, "Vzz_axis": "towards a neighbouring Nb", "isotope": "75As", "quadrupole_coupling_size_MHz": 30.1, "highest_NQR_line_MHz": 15.2}}}, "ground_state": {"method": "r²SCAN", "program": "dft", "energy_above_hull_meV_per_atom": 5, "magnetic_order": "none"}, "notes_on_the_results": {"notes": ["By Löwdin's projections, As1's p orbital along the axis of Vzz holds 1.21 electrons, and the two across it 1.20 each on average; As3's p orbital along the axis of Vzz holds 1.20 electrons, and the two across it 1.22 each on average; As5's p orbital along the axis of Vzz holds 1.20 electrons, and the two across it 1.22 each on average. These counts move charge from anions to cations, so they compare only between sites with like neighbours, and to about 0.03 electron. In our tests an imbalance of under 0.2 electron followed the gradient poorly.", "At Nb1, Nb2, Nb3, Nb4, Nb5, Nb6, Nb7, Nb8, Nb9, Nb10, Nb11 and Nb12, a coarser mesh of k-points may change the gradient by up to a quarter, or by 0.04 × 10²¹ V/m² where it is small.", "Where the asymmetry is near 1, Vzz's sign and axis say little.", "The remaining notes are on the crystal's structure and ground state.", "The crystal lies 5 meV per atom above another structure of this formula, one built by analogy in space group Pnnm."]}, "run_times": {"this_property": ["r²SCAN single point with electric field gradients, 2 runs (54 atoms): 76 s (72 k-points) and 78 s (120 k-points) on 16 vCPUs (AMD EPYC).", "r²SCAN single point (54 atoms, 108 k-points): 3.7 min on 16 vCPUs (AMD EPYC).", "Together these used 1.7 vCPU-hours."]}}